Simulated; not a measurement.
{"subject": "A step of wet etching: the Si–H bond of SiH(GeH₃)(OH)–H, attacked in water by HO₂⁻, as an oxidant, with 3 further water molecules", "context": "The cluster is a free molecule that stands for one site of SiGe, with no lattice to hold it. The etchant is met in the SC-1 clean. Clusters and etchants are crossed systematically, so this needn't be a workable etch, and one step's rate isn't a film's etch rate.", "cluster_smiles": "O[SiH:1]([GeH3])[H:2]", "etchant_smiles": "[O-:3][OH:4]", "numbered_atoms": "1 is the centre, 2 leaves it, and 3 or an atom like it attacks, and parts from 4. Protons on N, O, S and halogens are free to move, so the names are of the starting forms.", "total_charge": -1, "method": {"search": "A learned potential (OrbMol-v2), with a correction for the solvent that we fitted to DFT, searched at random for the complexes, intermediates and saddles, with protons passing directly or by way of the other molecules. It kept only paths on which the named etchant breaks the named bond, though a water may bind the centre too, and which leave the cluster's other bonds whole. So an attack by another of the molecules, on another bond or on a capping group may be faster. Most of that search ran on a quicker network that we taught to copy the potential, which then refined the lowest. All structures are closed shells, so no path by way of radicals, or of the solid's own electrons and holes, was searched.", "structures_and_vibrations": "B3LYP-D4 in PySCF, in a C-PCM continuum of water with SMD's radii (but at least 2 Å for metals), then converged the lowest candidates, followed each saddle downhill to both its ends by relaxations in short steps, and gave the vibrations, by differences of its forces. Its basis is def2-SVP on H to F, and def2-TZVP on heavier atoms without the main groups' f functions, with diffuse functions on N, chalcogens and halogens. Every structure, vibration and energy here is from DFT or beyond. ", "energies": "Final energies are single points by PySCF, in the def2-TZVPD basis with density fitting, in SMD's continuum of water at 25 °C, with SMD18's radii for Br and I and at least 2 Å for each metal. Elements past Kr have def2's scalar-relativistic core potentials, and there is no other relativity, no spin–orbit coupling and no counterpoise correction. The second continuum is C-PCM, with 1.2 times the van der Waals radii (1.32 Å for H, and at least 2.4 Å for metals) and no surface tensions. The values in a vacuum are on the same structures. There most ions with two or more negative charges don't bind their last electrons, which only the basis holds in. CCSD(T) is a composite estimate of its basis limit in a vacuum, with ωB97M-V's solvation energy added: Hartree–Fock in quadruple zeta, MP2's correlation extrapolated from triple and quadruple zeta (both by PySCF), and Psi4's DLPNO-CCSD(T) less its local MP2 in triple zeta, with its normal cut-offs, but for a tight one on pairs and looser ones on triples. The bases are jun-cc-pV(n+d)Z for H, B to F and Al to Cl, cc-pwCVnZ for the d block, and aug-cc-pwCVnZ less its highest diffuse shell for the heavier p block, with core potentials from Cu on. The d block's outer cores and the heavier p block's d shells are correlated, and other cores are frozen. On 14 small reactions of ours, the local approximation was 0.014 eV (0.6% of their mean size) from canonical CCSD(T) on average, and at most 0.04 eV (3%), and bound every complex a little too weakly.", "charges_and_bond_orders": "Charges, Wiberg's bond orders (both in intrinsic atomic orbitals) and frontier levels are ωB97M-V's in SMD. Atoms are numbered by their lines in that point's own structure, and angles are in degrees.", "free_energies": "A free energy adds to each method's energy the zero-point and thermal terms of a rigid rotor and harmonic oscillator, with Grimme's free-rotor entropy for soft modes, at 1 mol/L. Each state is the lowest arrangement that was found for it, with no symmetry number or entropy of conformers, so values are for one bond. Changes of conformer and of hydrogen bonds, the moves of protons away from an intermediate's centre or within the reactants' and products' complexes, and a metal's uptake of water are all taken to be fast.", "barriers_and_rates": "The barrier is the largest rise in free energy along the path, from the separate reactants, their complex, or any intermediate that is reached before that rise's top. B3LYP-D4, with estimated thermal terms, judges which minima off the path are so reached. But where such a minimum seemed deep enough to raise the barrier, and its way in lay within about 30 kJ/mol of that top, ωB97M-V at 25 °C settles it for all methods. Every method's barrier is along the path that is lowest by ωB97M-V, which needn't be its own lowest. Rates are Eyring's, with no tunnelling or recrossing. The continuum is that of pure water at 25 °C at every temperature, which is a rough stand-in for a hot or concentrated bath, and its own entropy is counted in the energy. Bringing molecules together costs a gas's entropy here, so a barrier from the separate reactants probably grows too fast with temperature, by roughly 15 kJ/mol in 100 K, and these rates give no reliable activation energy."}, "known_errors": "These calculations missed their check against measurements, in every method. On 31 measured rates of molecules in water, ωB97M-V's barriers are 13 kJ/mol (17%) off on average, which is over a hundredfold in rate. It orders 49 of 53 clearly different pairs of molecules' rates rightly, but its differences are about as far off as the measured ones are large. Against 19 etch rates of Si, Ge and their compounds, each taken as one site's barrier, it's 27 kJ/mol (30%) off, and orders only 16 of 21 clear pairs rightly, so it doesn't predict selectivities. Its 22 activation energies are 30 kJ/mol (51%) too low on average. No molecule tested an oxidation, fluoride's attack on Si, or any bond of Si or Ge but Si–O, and nothing tested HfO₂, ZrO₂, a low-k film or any III–V compound but AlN. For Si–Si and Si–H bonds, ωB97M-V's barriers are 4 kJ/mol (5%) off on average against five etch rates of silicon, in baths with no oxidant. In our oxidations by peroxides, ωB97M-V is on average 14 kJ/mol (about 12% of the barrier) above CCSD(T) at 100 highest saddles whose O–O is over 1.7 Å, by up to 49, but on average level with it at 292 shorter ones. So a barrier with a long O–O is probably too high, and its choice between two mechanisms with unlike O–O lengths is unreliable. The products' complex is the lowest oxidised form that was found, which may lie further steps beyond the last saddle. In our own tests, three new searches in place of the one, with an earlier and less thorough way of following them up, moved 102 barriers by 4 kJ/mol (6%) on average, 13 of them by over 10, and by at most 26. Converging and vibrating the structures again in a triple-zeta basis on every atom moved 21 smaller cases' barriers by 1.2 kJ/mol (1.4%) on average, and by at most 4. The forces leave out the grid's response. Adding it, on a finer grid, moved 34 structures' free energies by 0.3 kJ/mol on average (0.4% of a typical barrier), and by at most 3.", "separate_reactants": {"about": "The zero of every level is the cluster alone at 1 mol/L, and the etchant together with its waters at 1 mol/L, each in the continuum. The etchant's waters are arranged as in a further search, for forms with fewer hydrogen bonds, whose softer vibrations lower the free energy. ", "cluster": {"centre": "Si2", "centre's_charge": 0.92, "centre's_neighbours": [{"atoms": "Si2–H5", "group": "H, which leaves", "length_ang": 1.482, "bond_order": 0.93, "charge": -0.16}, {"atoms": "Si2–O1", "group": "OH", "length_ang": 1.669, "bond_order": 0.75, "charge": -0.91, "hydrogen_bonds_accepted": 0, "angle_from_the_leaving_atom": 105}, {"atoms": "Si2–Ge3", "group": "GeH₃", "length_ang": 2.392, "bond_order": 0.96, "charge": 0.18, "angle_from_the_leaving_atom": 111}, {"atoms": "Si2–H6", "group": "H", "length_ang": 1.488, "bond_order": 0.9, "charge": -0.18, "angle_from_the_leaving_atom": 109}], "highest_filled_eV": -9.682, "lowest_empty_eV": 0.951}, "etchant_with_its_waters": {"molecules": "HO₂⁻ + 3 H₂O", "highest_filled_eV": -8.871, "imaginary_modes_counted_as_real_per_cm": ["54i"]}}, "mechanism": "oxidation in several steps", "lowest_path_found": [{"point": "the reactants' complex", "molecules": "GeSiH₅O⁻ + H₂O₂ + 3 H₂O", "free_energy_at_25_C_kJ_per_mol": {"ωB97M-V": 2.3, "PBE0-D3(BJ)": -2.4, "r²SCAN-D4": -4.5, "LC-ωPBE-D3(BJ)": 4.3, "CCSD(T)": 1.3, "ωB97M-V in C-PCM": -4.2}, "energy_without_thermal_terms_by_ωB97M-V_kJ_per_mol": -66.5, "centre": "Si2", "centre's_charge": 0.91, "centre's_neighbours": [{"atoms": "Si2–H4", "group": "H, which leaves", "length_ang": 1.497, "bond_order": 0.88, "charge": -0.2}, {"atoms": "Si2–O1", "group": "O", "length_ang": 1.618, "bond_order": 0.89, "charge": -1.02, "hydrogen_bonds_accepted": 3, "angle_from_the_leaving_atom": 112}, {"atoms": "Si2–Ge3", "group": "GeH₃", "length_ang": 2.402, "bond_order": 0.93, "charge": 0.13, "angle_from_the_leaving_atom": 107}, {"atoms": "Si2–H11", "group": "H", "length_ang": 1.496, "bond_order": 0.88, "charge": -0.2, "angle_from_the_leaving_atom": 106}]}, {"point": "saddle 1", "what": "Between the two ends of its descents, Si2–O5 forms.", "unstable_mode_per_cm": "83i", "that_mode_mostly_changes": ["Si2–O5"], "free_energy_at_25_C_kJ_per_mol": {"ωB97M-V": 34.8, "PBE0-D3(BJ)": 38.4, "r²SCAN-D4": 32.5, "LC-ωPBE-D3(BJ)": 42.1, "CCSD(T)": 38.3, "ωB97M-V in C-PCM": 27.5}, "energy_without_thermal_terms_by_ωB97M-V_kJ_per_mol": -40.1, "centre": "Si2", "centre's_charge": 0.9, "centre's_neighbours": [{"atoms": "Si2–H4", "group": "H, which leaves", "length_ang": 1.505, "bond_order": 0.86, "charge": -0.22}, {"atoms": "Si2–O1", "group": "OH", "length_ang": 1.68, "bond_order": 0.73, "charge": -0.9, "hydrogen_bonds_accepted": 1, "angle_from_the_leaving_atom": 98}, {"atoms": "Si2–Ge3", "group": "GeH₃", "length_ang": 2.387, "bond_order": 0.94, "charge": 0.17, "angle_from_the_leaving_atom": 105}, {"atoms": "Si2–O5", "group": "O(O)", "length_ang": 2.409, "bond_order": 0.15, "charge": -0.54, "hydrogen_bonds_accepted": 2, "angle_from_the_leaving_atom": 176}, {"atoms": "Si2–H11", "group": "H", "length_ang": 1.486, "bond_order": 0.88, "charge": -0.19, "angle_from_the_leaving_atom": 102}]}, {"point": "intermediate 1", "what": "an adduct", "molecules": "GeSiH₇O₃⁻ + 3 H₂O", "free_energy_at_25_C_kJ_per_mol": {"ωB97M-V": 4.6, "PBE0-D3(BJ)": 9.4, "r²SCAN-D4": 3.5, "LC-ωPBE-D3(BJ)": 13.0, "CCSD(T)": 8.4, "ωB97M-V in C-PCM": -2.3}, "energy_without_thermal_terms_by_ωB97M-V_kJ_per_mol": -67.6, "centre": "Si2", "centre's_charge": 0.93, "centre's_neighbours": [{"atoms": "Si2–H4", "group": "H, which leaves", "length_ang": 1.493, "bond_order": 0.88, "charge": -0.21}, {"atoms": "Si2–O1", "group": "OH", "length_ang": 1.797, "bond_order": 0.52, "charge": -0.92, "hydrogen_bonds_accepted": 1, "angle_from_the_leaving_atom": 89}, {"atoms": "Si2–Ge3", "group": "GeH₃", "length_ang": 2.426, "bond_order": 0.88, "charge": 0.11, "angle_from_the_leaving_atom": 125}, {"atoms": "Si2–O5", "group": "O(O)", "length_ang": 1.879, "bond_order": 0.45, "charge": -0.55, "hydrogen_bonds_accepted": 1, "angle_from_the_leaving_atom": 88}, {"atoms": "Si2–H11", "group": "H", "length_ang": 1.492, "bond_order": 0.89, "charge": -0.2, "angle_from_the_leaving_atom": 116}]}, {"point": "saddle 2", "what": "Between the two ends of its descents, H4–O5 forms, Si2–H4 breaks, O5–O6 breaks and H10 moves from O1 to O6.", "unstable_mode_per_cm": "646i", "that_mode_mostly_changes": ["H4–O5", "O5–O6"], "free_energy_at_25_C_kJ_per_mol": {"ωB97M-V": 65.7, "PBE0-D3(BJ)": 51.1, "r²SCAN-D4": 16.2, "LC-ωPBE-D3(BJ)": 91.8, "CCSD(T)": 52.0, "ωB97M-V in C-PCM": 55.7}, "energy_without_thermal_terms_by_ωB97M-V_kJ_per_mol": -5.7, "centre": "Si2", "centre's_charge": 1.05, "centre's_neighbours": [{"atoms": "Si2–H4", "group": "H, which leaves", "length_ang": 1.622, "bond_order": 0.54, "charge": -0.17}, {"atoms": "Si2–O1", "group": "OH", "length_ang": 1.725, "bond_order": 0.6, "charge": -0.91, "hydrogen_bonds_accepted": 1, "angle_from_the_leaving_atom": 158}, {"atoms": "Si2–Ge3", "group": "GeH₃", "length_ang": 2.41, "bond_order": 0.88, "charge": 0.11, "angle_from_the_leaving_atom": 90}, {"atoms": "Si2–O5", "group": "O(O)", "length_ang": 1.719, "bond_order": 0.62, "charge": -0.57, "hydrogen_bonds_accepted": 1, "angle_from_the_leaving_atom": 62}, {"atoms": "Si2–H11", "group": "H", "length_ang": 1.493, "bond_order": 0.86, "charge": -0.21, "angle_from_the_leaving_atom": 96}], "other_changing_bonds": [{"atoms": "H4–O5", "length_ang": 1.731, "bond_order": 0.21}, {"atoms": "O5–O6", "length_ang": 1.706, "bond_order": 0.71}]}, {"point": "the products' complex", "molecules": "GeSiH₅O₂⁻ + 4 H₂O", "free_energy_at_25_C_kJ_per_mol": {"ωB97M-V": -433.2, "PBE0-D3(BJ)": -431.6, "r²SCAN-D4": -436.9, "LC-ωPBE-D3(BJ)": -428.6, "CCSD(T)": -442.2, "ωB97M-V in C-PCM": -437.2}, "energy_without_thermal_terms_by_ωB97M-V_kJ_per_mol": -515.6, "centre": "Si2", "centre's_charge": 1.27, "centre's_neighbours": [{"atoms": "Si2–H4", "group": "H(O), which leaves", "length_ang": 2.274, "bond_order": 0, "charge": 0.38}, {"atoms": "Si2–O1", "group": "O", "length_ang": 1.6, "bond_order": 0.96, "charge": -1.08, "hydrogen_bonds_accepted": 2}, {"atoms": "Si2–Ge3", "group": "GeH₃", "length_ang": 2.416, "bond_order": 0.85, "charge": 0.07}, {"atoms": "Si2–O6", "group": "OH", "length_ang": 1.668, "bond_order": 0.72, "charge": -0.95, "hydrogen_bonds_accepted": 0}, {"atoms": "Si2–H11", "group": "H", "length_ang": 1.495, "bond_order": 0.84, "charge": -0.23}]}], "barrier": {"at_25_C_kJ_per_mol": {"ωB97M-V": 65.7, "PBE0-D3(BJ)": 53.5, "r²SCAN-D4": 37.1, "LC-ωPBE-D3(BJ)": 91.8, "CCSD(T)": 52.0, "ωB97M-V in C-PCM": 60.0}, "range_over_the_methods_kJ_per_mol": 54.7, "that_range_as_percent_of_ωB97M-V's_barrier": 83, "by_ωB97M-V_it_runs": "from the separate reactants to saddle 2", "its_parts_by_ωB97M-V_kJ_per_mol": {"energy_in_a_vacuum": -89.8, "the_continuum": 84.0, "zero_point_energy": 10.9, "thermal_enthalpy": -5.3, "minus_T_times_entropy": 65.8}, "the_same_rise_by_the_structures'_B3LYP-D4_kJ_per_mol": 60.3}, "rates": [{"celsius": 25, "barrier_by_ωB97M-V_kJ_per_mol": 65.7, "log10_of_the_rate_per_second_with_1_mol_per_L_of_etchant": {"ωB97M-V": 1.3, "PBE0-D3(BJ)": 3.4, "r²SCAN-D4": 6.3, "LC-ωPBE-D3(BJ)": -3.3, "CCSD(T)": 3.7, "ωB97M-V in C-PCM": 2.3}, "log10_of_the_dilute_rate_constant_from_the_separate_reactants_by_ωB97M-V_L_per_mol_s": 1.3}, {"celsius": 80, "barrier_by_ωB97M-V_kJ_per_mol": 77.1, "log10_of_the_rate_per_second_with_1_mol_per_L_of_etchant": {"ωB97M-V": 1.5, "PBE0-D3(BJ)": 3.6, "r²SCAN-D4": 6.4, "LC-ωPBE-D3(BJ)": -2.4, "CCSD(T)": 3.5, "ωB97M-V in C-PCM": 2.9}}], "net_reaction": {"about": "That bond's reaction with the neutral reagent, between separate molecules in the continuum with no explicit water, each at 1 mol/L but for water, which is pure. The path's own products may differ from these, as by taking up water. Against eight measured equilibria, ωB97M-V's net reactions are 28 kJ/mol (109%) too favourable for the four in which HF replaces a borate's OH, and 6 (47%) off on average for the rest.", "smiles": "OO + O[SiH2][GeH3] >> O + O[SiH](O)[GeH3]", "free_energy_at_25_C_kJ_per_mol": {"ωB97M-V": -437.7, "PBE0-D3(BJ)": -431.0, "r²SCAN-D4": -434.2, "LC-ωPBE-D3(BJ)": -438.1, "CCSD(T)": -449.3, "ωB97M-V in C-PCM": -434.9}, "energy_without_thermal_terms_by_ωB97M-V_kJ_per_mol": -455.9}, "starts_in_the_search": 8565, "series": ["Si(GeH₃)–H, with H or OH on the centre, in which what changes is the number of OH groups on the centre", "SiH(GeH₃)(OH)–H with each etchant"], "structures_ang": {"the separate cluster": ["O 0.333 -1.542 1.382", "Si -0.451 -0.952 0.032", "Ge 0.114 1.328 -0.421", "H 1.301 -1.498 1.406", "H -1.893 -1.094 0.346", "H -0.136 -1.789 -1.157", "H 1.632 1.480 -0.653", "H -0.284 2.247 0.753", "H -0.616 1.819 -1.689"], "the reactants' complex": ["O 1.071 -0.514 -0.153", "Si 0.395 -0.976 -1.548", "Ge -1.552 0.329 -2.070", "H 1.334 -0.841 -2.706", "O -1.244 -1.629 1.728", "O 0.175 -1.604 2.007", "O 0.323 1.857 0.744", "O -1.838 0.976 2.118", "O 3.681 -0.056 0.014", "H -1.517 -0.689 1.916", "H -0.028 -2.411 -1.534", "H -2.659 0.200 -0.996", "H -1.225 1.840 -2.179", "H -2.195 -0.079 -3.419", "H 0.557 -1.200 1.151", "H 0.061 2.377 -0.031", "H 0.636 0.976 0.372", "H -1.064 1.374 1.636", "H -1.728 1.248 3.042", "H 4.116 -0.919 -0.034", "H 2.703 -0.259 -0.059"], "saddle 1": ["O -0.757 -1.012 -1.635", "Si 0.719 -1.288 -0.882", "Ge 0.617 -2.433 1.210", "H 1.280 -2.285 -1.859", "O -0.176 0.434 0.546", "O -1.636 0.361 0.550", "O -0.467 1.320 -3.288", "O 0.224 2.595 -0.903", "O 0.505 1.137 3.004", "H -0.610 0.437 -2.892", "H 1.727 -0.197 -0.926", "H 1.638 -1.865 2.223", "H 0.894 -3.956 1.115", "H -0.783 -2.283 1.853", "H -1.374 -0.527 -1.043", "H -0.231 1.868 -2.503", "H -1.821 -0.316 1.226", "H -0.412 3.256 -0.594", "H 0.067 1.784 -0.321", "H 0.350 2.091 3.050", "H 0.246 0.881 2.068"], "intermediate 1": ["O -2.013 0.880 0.933", "Si -1.331 -0.587 0.151", "Ge -0.661 0.656 -1.822", "H -0.487 -0.805 1.363", "O -0.401 -1.988 -0.686", "O -0.415 -3.202 0.130", "O 2.431 0.867 1.204", "O 0.101 2.416 1.615", "O 2.223 -1.272 -0.638", "H -2.691 1.343 0.417", "H -2.614 -1.346 0.093", "H -0.251 -0.153 -3.078", "H -1.819 1.586 -2.277", "H 0.526 1.610 -1.532", "H 0.130 -2.955 0.902", "H 2.279 0.143 0.557", "H 1.578 1.347 1.286", "H 0.145 3.151 0.985", "H -0.716 1.909 1.358", "H 2.707 -2.025 -0.266", "H 1.279 -1.575 -0.695"], "saddle 2": ["O 0.494 -1.702 -0.175", "Si -0.229 -1.086 1.264", "Ge 1.688 0.170 2.010", "H -1.187 -0.148 2.177", "O -1.678 -0.493 0.554", "O -1.925 -0.975 -1.064", "O -0.661 1.018 -2.494", "O -1.462 2.278 -0.083", "O 1.890 0.090 -1.725", "H -0.190 -1.921 -0.837", "H -0.413 -2.324 2.078", "H 1.687 1.607 1.425", "H 1.675 0.346 3.551", "H 3.076 -0.428 1.651", "H -2.887 -1.102 -1.021", "H 0.271 0.774 -2.299", "H -1.182 0.296 -2.067", "H -1.134 2.064 -0.983", "H -1.612 1.385 0.290", "H 2.318 0.721 -1.127", "H 1.462 -0.572 -1.126"], "the products' complex": ["O 1.247 0.774 0.902", "Si 0.021 0.240 1.780", "Ge -0.270 -2.142 1.497", "H -1.616 1.118 0.470", "O -0.652 -0.915 -2.253", "O -1.439 0.970 1.434", "O 1.844 -0.670 -1.192", "O -1.639 1.489 -1.260", "O 0.805 2.735 -0.801", "H 1.647 -0.130 -0.358", "H 0.178 0.493 3.245", "H -0.990 -2.806 2.702", "H -1.124 -2.518 0.257", "H 1.065 -2.916 1.333", "H 0.727 3.567 -0.311", "H -1.086 -1.599 -1.720", "H 2.168 -1.524 -0.870", "H -1.338 0.639 -1.663", "H 0.270 -0.871 -1.885", "H -0.817 2.031 -1.205", "H 0.999 2.033 -0.103"]}, "run_times": ["search by a learned potential (OrbMol-v2) plus a model of solvation, 2 runs (12 to 21 atoms): 329 to 1,092 s each on 16 vCPUs (AMD EPYC).", "convergence of saddles, with the descents to their ends, by B3LYP-D4 in C-PCM water, in PySCF, 2 runs (21 atoms): 364 to 474 s each on 8 vCPUs (Intel Xeon).", "relaxation of the lowest candidates by B3LYP-D4 in C-PCM water, in PySCF, 3 runs (21 atoms): 234 to 326 s each on 8 vCPUs (AMD EPYC).", "vibrations by B3LYP-D4 in C-PCM water, in PySCF, 5 runs (21 atoms): 343 to 721 s each on 16 vCPUs (AMD EPYC, Intel Xeon).", "search by a learned potential (OrbMol-v2) plus a model of solvation, 4 runs (3 to 10 atoms): 10 to 215 s each on 4 vCPUs (AMD EPYC).", "relaxation of the lowest candidates by B3LYP-D4 in C-PCM water, in PySCF, 5 runs (3 to 12 atoms): 17 to 139 s each on 4 vCPUs (AMD EPYC).", "vibrations by B3LYP-D4 in C-PCM water, in PySCF, 5 runs (3 to 12 atoms): 7 to 170 s each on 4 vCPUs (AMD EPYC).", "def2-TZVPD single points in PySCF, in four functionals in SMD water, and in ωB97M-V also in C-PCM and a vacuum, 10 runs (3 to 21 atoms): 18 to 555 s each on 4 vCPUs (AMD EPYC, Intel Xeon)."]}